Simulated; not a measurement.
{"formula": "LaYPtGa", "space_group": "Amm2", "property": "optical response and colour of a metal", "method": {"name": "r²SCAN", "program": "dft", "known_error": "In our tests on 21 metals, its reflectance near 633 nm missed the measured one by 4 percentage points in the median, but by 19 to 28 in copper, TiN and AuAl₂, and in an earlier test by 38 in VN."}, "notes": ["The spectrum is that of independent particles, without local fields or spin–orbit coupling. The free electrons' damping isn't calculated, but taken as 0.1 eV. The transitions between bands are smeared by 0.1 eV, and their lifetimes, which would smooth peaks and dips, are left out.", "A reflectance is a flat surface's at normal incidence, and the colour is that of its mirror reflection in daylight. They and ε are means over polarisations. The film is free-standing and has that mean ε, and the sunlight is AM1.5G. The sphere is far smaller than the wavelength, and a value for a range is a mean over photon energy.", "r²SCAN misplaces the f levels of La, so the transitions from or to them are unreliable.", "The lowest plasmon is taken as the first energy at which ε₁ rises through zero with an ε₂ under 2, or under 5 if that zero is sharp. The strongest peak of energy loss can lie far higher. Over 8 eV ε₁ often grazes zero, so the plasmon can be many eV wide, and another zero could have counted. Its energy hasn't been tested against measurement."], "structure": {"cell": {"a": 4.454, "b": 4.314, "c": 10.368}, "sites": [["La", "2a", 0, 0, 0], ["Y", "2b", 0.5, 0, 0.2825], ["Pt", "2a", 0, 0, 0.7208], ["Ga", "2b", 0.5, 0, 0.5811]], "relaxed_in": "r²SCAN", "starting_structure": "a calculated one from the Alexandria database"}, "values": {"unscreened_plasma_energy_of_free_electrons_eV": 3.08, "least_unscreened_plasma_energy_over_polarisations_eV": 2.34, "polarisation_of_plasmon_and_onset": "along b", "lowest_plasmon_eV": 12.48, "interband_onset_eV": null, "reflectance_percent": {"450 nm": 37, "550 nm": 50, "633 nm": 55, "650 nm": 55}, "permittivity_at_633_nm": {"ε1": -3.4, "ε2": 15}, "interband_ε2": {"0.5 eV": 62, "0.75 eV": 48, "1 eV": 38, "1.25 eV": 31, "1.5 eV": 20, "2 eV": 15, "3 eV": 9.4, "5 eV": 8.3}, "plasmonic_quality_−ε1/ε2_at_633_nm": 0.23, "colour_CIELAB": {"L*": 76, "a*": 1, "b*": 13, "C*": 13}, "sunlight_absorbed_by_an_opaque_piece_percent": 43, "daylight_through_a_10_nm_film_percent": 36, "width_of_hyperbolic_range_eV": 0.0, "absorption_of_a_small_sphere_in_water_um2_per_um3": {"400 to 700 nm": 23, "700 to 1350 nm": 6.0}, "mean_interband_ε2_from_800_to_2500_nm": 38}, "ground_state": {"method": "r²SCAN", "program": "dft", "energy_above_hull_meV_per_atom": 74, "magnetic_order": "none"}, "notes_on_the_results": {"notes": ["The free electrons' plasma energy is 3.08 eV (2.9 along a, 3.8 along b and 2.3 along c). The plasmon is given for light polarised along b, where the crystal conducts best. That polarisation's ε₁ first rises through zero at 2.71 eV, but with an ε₂ of 8.2 that is too damped to count as a plasmon. The lowest zero that is sharp, or has little loss, is the plasmon at 12.48 eV.", "Up to 8 eV, the mean ε₂ of the transitions between bands has a local peak of 10 at 4.3 eV. For light polarised along b, the ε₂ of the transitions between bands is already over 1 at 0.3 eV, the lowest energy that is looked at, so no onset is given. A clear window, in which it stays under 1 just above the plasmon, is looked for only where the plasmon lies under 5 eV.", "At 633 nm, depending on the polarisation, it reflects 53% along a, 54% along b and 57% along c, a contrast of 4 points.", "The absorption of a small sphere of it in water has no strong, clear peak between 0.5 and 5 eV, but rises to 59 μm² per μm³ by 5 eV. The sphere's plasmon needs ε₁ near −3.5 and a small ε₂.", "From 0.3 eV, the lowest energy that is looked at, to 1.19 eV, ε₁ is negative for one polarisation and positive for another, and that is the widest of several such stretches. But to count as hyperbolic it has to be larger in size than ε₂ in both, and no such range is 0.05 eV wide. Within that stretch it comes nearest at 0.34 eV, where ε is −7.5 + 99i along a, −74 + 96i along b and 31 + 77i along c."]}, "run_times": {"this_property": ["r²SCAN single point with independent-particle optics (4 atoms, 600 k-points, 300-point k-mesh for the optics, 78 bands, k·p interpolation between the k-points): 56 s on 4 vCPUs (AMD EPYC)."]}}